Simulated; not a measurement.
{"formula": "C10H12N4O5S2Zn", "space_group": "C2/c", "property": "refractive index and optical absorption", "method": {"name": "r²SCAN+rVV10 by independent particles, moved to HSE06's gap, without excitons, local fields, phonons or spin–orbit coupling", "program": "dft", "known_error": "In our tests on three crystals of molecules or rare-gas atoms the refractive index was 6 to 9% too high, partly because their relaxed cells are denser than the measured ones."}, "notes": ["Local fields, which are strong in a molecule or a molecular ion, would lower the index most along its bonds, and can halve the birefringence, though they hardly changed a carbonate's.", "The onsets rest on HSE06's gap, which is too narrow in such crystals, and leave out excitons, which lower a real edge and so take back much of that error, or reverse it. In our two tests, that gap lay 0.3 and 0.4 eV above the measured edge of absorption.", "Coordinates of k are in the reciprocal axes of the conventional cell.", "The remaining notes are on the crystal's structure and ground state.", "In a crystal of molecules, the gap in r²SCAN+rVV10 was typically 35 to 45% narrower than by G₀W₀ in our tests."], "values": {"refractive_index_at_long_wavelengths": 1.76, "electronic_permittivity": 3.1, "refractive_index_at_589_nm": 1.8, "refractive_index_at_589_nm_by_polarisation": {"along b": 1.66, "at 30° from a": 1.84, "at 28° from c": 1.89}, "birefringence_at_long_wavelengths": 0.205, "birefringence_at_589_nm": 0.231, "abbe_number": 28, "onset_of_direct_absorption_at_1_per_μm_eV": 4.55, "onset_above_band_gap_eV": 0.03, "onset_of_direct_absorption_at_10_per_μm_eV": 4.58, "direct_absorption_at_589_nm_per_μm": 0, "efficiency_of_an_ideal_solar_cell_0.5_μm_thick_by_direct_absorption_percent": 0.0}, "structure": {"cell": {"a": 11.671, "b": 9.589, "c": 12.342, "beta": 91.92}, "sites": [["Zn", "4e", 0, 0.2122, 0.25], ["C", "8f", 0.01, 0.2106, 0.4905], ["C", "8f", 0.1439, 0.0933, 0.0748], ["C", "8f", 0.176, 0.1065, 0.9711], ["C", "8f", 0.2128, 0.0216, 0.1619], ["C", "8f", 0.2451, 0.1119, 0.2597], ["O", "4e", 0, 0.4182, 0.25], ["O", "8f", 0.1635, 0.4153, 0.6881], ["O", "8f", 0.1776, 0.2083, 0.2864], ["N", "8f", 0.039, 0.1528, 0.0974], ["N", "8f", 0.1117, 0.2732, 0.4942], ["H", "8f", 0.0647, 0.4781, 0.2286], ["H", "8f", 0.1397, 0.3231, 0.5636], ["H", "8f", 0.1593, 0.2665, 0.4268], ["H", "8f", 0.1645, 0.0675, 0.6932], ["H", "8f", 0.2091, 0.4791, 0.3709], ["H", "8f", 0.2541, 0.0714, 0.9355], ["S", "8f", 0.0727, 0.196, 0.8951]], "relaxed_in": "r²SCAN+rVV10", "starting_structure": "a measured one from the Crystallography Open Database"}, "ground_state": {"method": "r²SCAN+rVV10", "program": "dft", "energy_above_hull_meV_per_atom": 168, "magnetic_order": "none"}, "notes_on_the_results": {"notes": ["Every transition is moved up by 0.86 eV, which makes the least direct gap 4.55 eV, as in HSE06. The band gap in HSE06 is 4.52 eV, and without phonons nothing is absorbed between the two.", "The transition across r²SCAN+rVV10's least direct gap, at a point near k = (0.97, 0.04, −0.34), is forbidden or nearly so: its Kane energy 2|p|²/m is under 0.01 eV. The first transition at that point whose mean Kane energy is 1 eV or more lies 0.03 eV higher. But absorption is strong just above that gap, so the transition across the least direct gap doesn't describe the edge.", "Some polarisation reaches 1 per μm at 4.55 eV, and at 4.67 eV all of them do, a spread of 0.11 eV. The first polarisation lies at 37° from a and the last at 37° from c, 88° apart.", "Up to 12 eV, the mean ε₂, smoothed by 0.1 eV, has 7 peaks, of which the lowest in energy and the most prominent are 2.2 at 5.1 eV, 2.5 at 7.2 eV, 2.5 at 8.0 eV and 2.3 at 9.2 eV."]}, "run_times": {"this_property": ["HSE06 single point with band energies (68 atoms, 8 k-points, bands at 5 k-points): 47 s on 16 vCPUs (Intel Xeon).", "r²SCAN+rVV10 single point with independent-particle optics (68 atoms, 30 k-points, 292 bands, k·p interpolation between the k-points): 73 s on 16 vCPUs (Intel Xeon).", "r²SCAN+rVV10 single point with independent-particle optics (68 atoms, 30 k-points, 1 k-point for the optics, 103 empty bands): 39 s on 16 vCPUs (Intel Xeon).", "Together these used 42 vCPU-minutes."]}}